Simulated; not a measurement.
{"formula": "Ca3AlAs3", "space_group": "Pnma", "property": "effective masses", "method": {"name": "r²SCAN without spin–orbit coupling or phonons, as the bare bands' conductivity masses, averaged over each edge's carriers at 300 K", "program": "The DFT code and BoltzTraP2 26.3.1", "known_error": "In our tests against HSE06 with spin–orbit coupling, r²SCAN's mean masses were 8% off for the electrons of 12 semiconductors and 13% off for the holes of nine, which were mostly too light."}, "notes": ["A carrier's mass is the harmonic mean over directions.", "The distance to the next band is the least at one k-point, among the states within 0.1 eV of the edge."], "caution": "The crystal's structure or ground state is in some doubt; see the notes after the results.", "structure": {"cell": {"a": 12.234, "b": 4.194, "c": 13.418}, "sites": [["Ca", "4c", 0.0678, 0.25, 0.1061], ["Ca", "4c", 0.2725, 0.25, 0.2876], ["Ca", "4c", 0.3526, 0.25, 1.0001], ["Al", "4c", 0.0597, 0.25, 0.7026], ["As", "4c", 0.0416, 0.25, 0.351], ["As", "4c", 0.1022, 0.25, 0.8847], ["As", "4c", 0.2452, 0.25, 0.6251]], "relaxed_in": "r²SCAN", "starting_structure": "a calculated one from the Materials Project"}, "values": {"electron_mass_mₑ": 0.36, "electron_masses_by_direction_mₑ": {"along b": 0.16, "along a": 0.71, "along c": 1.4}, "electron_density_of_states_mass_mₑ": 0.54, "effective_density_of_conduction_states_at_300_K_per_cm3": 1e+19, "conduction_bottom_at": "Γ", "distance_to_the_next_conduction_band_eV": 0.09, "hole_mass_mₑ": 0.67, "hole_masses_by_direction_mₑ": {"along b": 0.4, "along c": 0.82, "along a": 1.3}, "hole_density_of_states_mass_mₑ": 0.9, "effective_density_of_valence_states_at_300_K_per_cm3": 2.2e+19, "valence_top_at": "Γ", "distance_to_the_next_valence_band_eV": 0.0}, "ground_state": {"method": "r²SCAN", "program": "dft", "energy_above_hull_meV_per_atom": 0, "magnetic_order": "none"}, "notes_on_the_results": {"notes": ["The remaining notes are on the crystal's structure and ground state.", "Learned potentials relaxed some other structures of this formula and put them higher, and DFT didn't calculate them, so one may still be lower.", "At its size, the gap in r²SCAN is typically 20 to 40% too narrow, by our tests, and can be under half the real one."]}, "run_times": {"this_property": ["r²SCAN single point with band energies, 6 runs (28 atoms, 12 k-points): from 13 s (bands at 24 k-points) to 2.4 min (bands at 320 k-points) on 16 vCPUs (AMD EPYC), summing to 7.4 min.", "BoltzTraP2, band interpolation and Boltzmann transport (28 atoms, 10 bands, 502 irreducible k-points): 10 s on 4 vCPUs (Intel Xeon).", "Together these used 2.0 vCPU-hours."]}}